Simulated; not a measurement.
{"formula": "IrAsBr2", "space_group": "P3m1", "property": "effective masses", "method": {"name": "r²SCAN+rVV10 without spin–orbit coupling or phonons, as the bare bands' conductivity masses, averaged over each edge's carriers at 300 K", "program": "The DFT code and BoltzTraP2 26.3.1", "known_error": "In our tests against HSE06 with spin–orbit coupling, r²SCAN's mean masses were 8% off for the electrons of 12 semiconductors and 13% off for the holes of nine, which were mostly too light."}, "notes": ["A carrier's mass is the harmonic mean over directions.", "The distance to the next band is the least at one k-point, among the states within 0.1 eV of the edge.", "Spin–orbit coupling on its heavy atoms can change the masses markedly.", "Coordinates of k are in the reciprocal axes of the conventional cell.", "The remaining notes are on the crystal's structure and ground state.", "In our tests on compounds of Rh, Ir, Pd, Pt or Au with oxygen or a halogen, the gap in r²SCAN+rVV10 was typically 30 to 50% narrower than HSE06's, which may itself be too wide.", "With spin–orbit coupling a gap in r²SCAN+rVV10 is usually too narrow, so it needn't be nearer the real one than the gap without."], "structure": {"cell": {"a": 3.712, "c": 7.999}, "sites": [["Ir", "1a", 0, 0, 0], ["As", "1b", "1/3", "2/3", 0.1309], ["Br", "1b", "1/3", "2/3", 0.4208], ["Br", "1c", "2/3", "1/3", 0.7985]], "relaxed_in": "r²SCAN+rVV10", "starting_structure": "a calculated one from the Alexandria database"}, "values": {"electron_mass_mₑ": 0.5, "electron_masses_by_direction_mₑ": {"in the ab plane": 0.48, "along c": 0.55}, "electron_density_of_states_mass_mₑ": 0.77, "effective_density_of_conduction_states_at_300_K_per_cm3": 1.7e+19, "conduction_bottom_at": "H", "distance_to_the_next_conduction_band_eV": 1.35, "hole_mass_mₑ": 1.6, "hole_masses_by_direction_mₑ": {"in the ab plane": 1.5, "along c": 2.1}, "hole_density_of_states_mass_mₑ": 6.6, "effective_density_of_valence_states_at_300_K_per_cm3": 4.3e+20, "valence_top_at": "near k = (0.2, 0, 0.2)", "distance_to_the_next_valence_band_eV": 0.0}, "ground_state": {"method": "r²SCAN+rVV10", "program": "dft", "energy_above_hull_meV_per_atom": 49, "magnetic_order": "none"}, "run_times": {"this_property": ["r²SCAN+rVV10 single point with band energies, 7 runs (4 atoms, 108 k-points): from 9 s (bands at 1 k-point) to 24 s (bands at 320 k-points) on 4 vCPUs (Intel Xeon), summing to 1.8 min.", "BoltzTraP2, band interpolation and Boltzmann transport (4 atoms, 3 bands, 649 irreducible k-points): 36 s on 4 vCPUs (AMD EPYC).", "Together these used 9.5 vCPU-minutes."]}}